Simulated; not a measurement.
{"formula": "LuSc2Pd4Si4", "space_group": "Immm", "property": "electric field gradients and quadrupole couplings", "method": {"name": "r²SCAN", "program": "our DFT code", "known_error": "In our tests on 74 crystals, 83 quadrupole couplings of various elements lay typically 10% from the measured ones, and within 25% four times in five, though small ones can be far off."}, "notes": ["The gradients are for atoms at rest. Vzz is the tensor's principal value of largest size. A coupling is the size of eQVzz/h, for the isotope's tabulated quadrupole moment Q (Stone, IAEA, INDC(NDS)-0833, 2021). A site's number counts its element's sites in the structure's order.", "Spin–orbit coupling is left out, which can move the gradients at and beside Lu. In our tests it moved some heavy elements' by next to nothing, and Bi's in Bi₂Se₃ by over half.", "The gradient at Pd is what is left of large parts that cancel. In our repeats of gradients over 0.3 × 10²¹ V/m² that passed our other checks, our DFT code's and VASP's sizes differed by over a quarter at 3 of 36 sites of Pd and 12 of 55 of Pt."], "caution": "Some of these results are doubtful; see the notes after them.", "values": {"sites": {"Lu": {"Vzz_1e21_V_per_m2": -5.32, "asymmetry": 0.76, "isotope": "175Lu", "quadrupole_coupling_size_MHz": 449, "highest_NQR_line_MHz": 90.3}, "Sc": {"Vzz_1e21_V_per_m2": 0.97, "asymmetry": 0.55, "Vzz_axis": "along b", "isotope": "45Sc", "quadrupole_coupling_size_MHz": 5.16, "highest_NQR_line_MHz": 1.07}, "Pd": {"Vzz_1e21_V_per_m2": -4.69, "asymmetry": 0.08, "isotope": "105Pd", "quadrupole_coupling_size_MHz": 74.8, "highest_NQR_line_MHz": 22.4}, "Si1": {"Vzz_1e21_V_per_m2": 2.96, "asymmetry": 0.01}, "Si2": {"Vzz_1e21_V_per_m2": 2.15, "asymmetry": 0.7}}}, "structure": {"cell": {"a": 3.97, "b": 6.895, "c": 13.16}, "sites": [["Lu", "2a", 0, 0, 0], ["Sc", "4j", 0.5, 0, 0.3782], ["Pd", "8l", 0, 0.299, 0.3265], ["Si", "4h", 0, 0.1775, 0.5], ["Si", "4i", 0, 0, 0.2235]], "relaxed_in": "r²SCAN", "starting_structure": "a guess, made by putting other elements into another crystal's structure, and relaxing or resizing it with learned potentials"}, "ground_state": {"method": "r²SCAN", "program": "our DFT code", "energy_above_hull_meV_per_atom": 0, "magnetic_order": "none"}, "notes_on_the_results": {"notes": ["At Lu, Pd, Si1 and Si2, a coarser mesh of k-points may change the gradient by up to a quarter, or by 0.04 × 10²¹ V/m² where it is small."]}, "run_times": {"this_property": ["Our DFT code, r²SCAN single point with electric field gradients (11 atoms, 1,080 k-points): 20 s on 16 vCPUs (Intel Xeon).", "Our DFT code, r²SCAN single point with electric field gradients (11 atoms, 540 k-points): 12 s on 4 vCPUs (AMD EPYC).", "Together these used 6.1 vCPU-minutes."]}}